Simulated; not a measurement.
{"film": "amorphous In–Ga–Zn oxide (In:Ga:Zn = 1:1:4)", "defect": "one added H", "method": "Plane-wave PAW DFT in VASP 6.6.1, with the potentials In_d, Ga_d_GW, Zn, O and H, at 450 eV, in a periodic amorphous cell of about 72 metal atoms, made self-consistent at the one k-point (¼, ¼, ¼). Each run begins with a rough one in PBEsol, which in a charged cell gives a BRMIX warning, as it starts from neutral atoms. Every run is a single point at a structure that r²SCAN relaxed in our DFT code, in a cell that a learned potential had quenched. A defect's structure is a minimum from a search about one site. It needn't be the lowest there, nor its charge the stable one. The cell has one defect for about 100 O, and a uniform background cancels any charge. Its O are matched to the perfect film's by the least movement, which also names any vacant site, and a distance from the defect is from the nearest of that site and its H. r²SCAN and LAK are meta-GGAs, and HSE06 is a screened hybrid. A quadrupole coupling, as NMR sees it, is C_Q = eQV_zz/h, where V_zz is the largest principal value in size of the electric field gradient at the nucleus, with the atoms at rest and no spin. η is that tensor's asymmetry, from 0 to 1, and near 1 the sign of C_Q means little. Q is 2.85783 for ²H, −25.58 for ¹⁷O, 772 for ¹¹⁵In, 107 for ⁷¹Ga and 122 for ⁶⁷Zn, in mb (Pyykkö, Mol. Phys. 116, 1328, 2018), the last good to 8%. The cores are frozen, so their polarisation is left out. The atoms described are any H, any hydroxyl's O, the nearest metal to any H on metal and, where electrons are trapped, the nearby metal or pair of metals whose spheres gain most s electrons in r²SCAN. Beside an H, those must also match the metals that hold the electrons in our DFT code. If that leaves no O or no metal, the most changed one is added, which is that within 4 Å whose 1s level the defect moves most, up or down. In, Ga and Zn count as bonded to O within 2.65, 2.35 and 2.5 Å, and to H within 2.45, 2.2 and 2.25, and H to O within 1.3.", "film's_making": "The film is modelled by 6 cubic, periodic and stoichiometric cells of 156 atoms, with no surface and no hydrogen of their own. A learned potential cooled each from a melt, at 10 K/ps from 1,900 to 700 K, at no pressure. 2 more of this film's cells were dropped for beginning to crystallise. r²SCAN relaxed the cells to zero pressure, though a cube keeps a shear stress of about 1 GPa, and aged them: it put a vacancy (neutral, and +2) or a proton at each O, or a hydride beside each metal atom, relaxed, undid that and relaxed again, and kept any form that was over 0.04 eV lower with no O–O or metal–metal bond. A wider search can still find lower ones. A sputtered or ALD film isn't made so, and its structure may differ.", "known_errors": "Against PySCF's r²SCAN with all electrons in 11 small molecules, the gradients at In, Ga and Zn were on average 10 to 12% too small with the usual potentials, and 2 to 4% with semicore ones, which free the next s and p shells. With either they were about 4% too small at O, and 3% too large at H. In four cells of amorphous InGaZnO₄, semicore potentials raised In's by 10%, Ga's by 9% and Zn's by 4%. No value here is corrected for that. In five defects' cells with the usual potentials, a cutoff of 600 eV or four k-points moved an element's in r²SCAN by under 1% on average. No larger cell was tried, and no second code has repeated a film.", "lab_check": "Against seven measured couplings of Zn, Ga and O in crystalline oxides and hydroxides, r²SCAN's median miss was 20%, which misses our bar of 15%, LAK's 20% and HSE06's 18%. r²SCAN's were 20 to 26% too small at three Ga, 43% at the one Zn, and up to 17% too large at three O. With semicore potentials, which we tried afterwards, its median miss was 18%. We found none at In or H, or in a film.", "series": "Quadrupole couplings: added H atoms in amorphous In–Ga–Zn oxide (In:Ga:Zn = 1:1:4)", "cell": {"name": "cell 4, site 133", "atoms_with_no_defect": "In12 Ga12 Zn48 O84", "side_Å": 12.52, "film's_density_g/cm³": 5.7}, "charge": "−1", "hydrogen_is": "a hydroxyl", "atoms_within_4_Å_of_the_defect_or_described_below,_by_their_numbers_in_this_cell,_xyz_in_Å": "H 156: 0.00 0.00 0.00; O 127: 0.06 0.34 0.95; O 106: -0.53 -0.30 -1.36; Zn 56: -2.18 0.11 -0.30; Zn 37: -0.82 -1.12 1.87; In 3: 1.76 1.50 0.92; Zn 34: 1.15 -1.02 -2.26; Zn 33: -0.54 1.45 -2.41; O 84: -0.58 -2.69 0.81; O 135: -2.64 0.00 1.58; O 77: 2.20 1.93 -1.06; O 133: -2.37 1.67 -1.52; Zn 49: -1.64 -1.53 -2.53; O 81: 0.86 0.43 -3.55; O 149: 0.17 -2.74 -2.47; O 151: 0.97 3.26 1.60; O 118: 2.82 -1.83 -1.80; O 104: -3.39 -1.25 -1.43; Ga 13: -2.58 1.69 2.36; In 6: 3.92 0.34 1.96", "about_this_form": ["Its H is bonded as at charge +1, and metals nearby trap the two further electrons. Except in Ga-rich films with no In, such forms nearly always lie over their site's form at +1 in HSE06, even with the Fermi level at the conduction edge.", "The film doesn't go back once this defect is undone, so its changes include a lasting rearrangement."], "nuclei": [{"nucleus": "²H of atom 156", "is": "a hydroxyl's H", "neighbours_(and_how_many_O_each_metal_has)": "nearest O at 1.015 and 1.50 Å; its O has Zn at 1.94 Å (4 O), In at 2.06 Å (3 O)", "C_Q_MHz": {"r²SCAN": 0.156, "LAK": 0.151, "HSE06": 0.156}, "η": {"r²SCAN": 0.16, "LAK": 0.17, "HSE06": 0.16}}, {"nucleus": "¹⁷O of atom 127", "is": "a hydroxyl's O", "neighbours_(and_how_many_O_each_metal_has)": "Zn at 1.94 Å (4 O), In at 2.06 Å (3 O); H at 1.015 Å", "from_the_defect_Å": 1.01, "in_the_perfect_film": "Zn at 1.96 Å (4 O), In at 2.07 Å (5 O), In at 2.08 Å (5 O)", "moved_from_there_Å": 1.88, "in_the_perfect_film_in_r²SCAN": {"C_Q_MHz": 5.93, "η": 0.64}, "C_Q_MHz": {"r²SCAN": 4.9, "LAK": 4.67, "HSE06": 5.11}, "η": {"r²SCAN": 0.29, "LAK": 0.47, "HSE06": 0.25}}, {"nucleus": "¹¹⁵In of atom 6", "is": "a metal with a share of the trapped electrons", "neighbours": "O at 2.08, 2.13 and 2.14 Å; nearest metal In at 2.66 Å", "from_the_defect_Å": 4.4, "in_the_perfect_film": "O at 2.08, 2.13, 2.13, 2.17 and 2.37 Å; nearest metal Zn at 3.03 Å", "moved_from_there_Å": 0.25, "s_electrons_gained_in_r²SCAN": 0.16, "in_the_perfect_film_in_r²SCAN": {"C_Q_MHz": -235, "η": 0.38}, "C_Q_MHz": {"r²SCAN": -408, "LAK": -410, "HSE06": -433}, "η": {"r²SCAN": 0.24, "LAK": 0.23, "HSE06": 0.24}}, {"nucleus": "¹¹⁵In of atom 3", "is": "a metal with a share of the trapped electrons", "neighbours": "O at 2.05, 2.06 and 2.08 Å; nearest metal In at 2.66 Å", "from_the_defect_Å": 2.49, "in_the_perfect_film": "O at 2.06, 2.07, 2.08, 2.08 and 2.53 Å; nearest metal Zn at 3.00 Å", "moved_from_there_Å": 0.95, "s_electrons_gained_in_r²SCAN": 0.12, "in_the_perfect_film_in_r²SCAN": {"C_Q_MHz": 209, "η": 0.57}, "C_Q_MHz": {"r²SCAN": -195, "LAK": -205, "HSE06": -210}, "η": {"r²SCAN": 0.35, "LAK": 0.31, "HSE06": 0.32}}], "other_atoms_within_4_Å": {"columns": "the atom (and its neighbours), its distance from the defect in Å, C_Q in MHz in the perfect film in r²SCAN, the same here in r²SCAN, LAK and HSE06, and η here in r²SCAN", "rows": ["O 106 (Zn4, was InZn3) 1.50 -2.27 -2.00 -1.90 -2.06 0.86", "Zn 56 (4 O) 2.20 20.8 -22.4 -22.8 -23.4 0.45", "Zn 37 (4 O) 2.33 29.8 25.1 25.7 25.9 0.53", "Zn 34 (4 O) 2.73 -19.2 27.1 27.6 27.6 0.68", "Zn 33 (4 O) 2.87 24.6 37.6 38.6 37.8 0.12", "O 84 (InGaZn) 2.87 4.88 4.73 4.33 4.94 0.13", "O 135 (GaZn3, was InGaZn2) 3.07 -3.56 -2.80 -2.68 -2.91 0.91", "O 77 (InZn2) 3.11 4.73 3.75 3.46 3.93 0.39", "O 133 (Zn4) 3.27 2.08 -1.36 -1.27 -1.42 0.89", "Zn 49 (5 O, was 4 O) 3.38 19.2 -12.2 -12.4 -12.3 0.86", "O 81 (Zn4) 3.67 2.06 2.39 2.21 2.54 0.93", "O 149 (In2Zn2) 3.69 2.37 3.14 2.96 3.30 0.81", "O 151 (In2Zn) 3.76 4.57 4.49 4.09 4.72 0.84", "O 118 (GaZn2) 3.81 5.23 5.12 4.71 5.30 0.52", "O 104 (InZn4, was InZn3) 3.88 -2.22 2.29 2.18 2.36 0.89", "Ga 13 (4 O) 3.89 18.8 14.6 14.6 15.2 0.87"]}, "run_times": ["r²SCAN ground state, with core levels and field gradients, in VASP, 2 runs (156 to 157 atoms): 666 to 714 s each on 16 vCPUs (AMD EPYC).", "LAK ground state, with core levels and field gradients, in VASP (157 atoms): 1,128 s on 16 vCPUs (Intel Xeon).", "HSE06 ground state, with core levels and field gradients, in VASP (157 atoms): 2,792 s on 16 vCPUs (Intel Xeon)."]}